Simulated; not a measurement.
{"formula": "ZnSnSb2", "space_group": "I-42d", "property": "Seebeck coefficient against doping and temperature", "of": {"carriers": "holes"}, "method": {"name": "Boltzmann equation at a constant relaxation time, on r²SCAN's bands with spin–orbit coupling and without rVV10", "program": "The DFT code and BoltzTraP2 26.3.1", "known_error": "In our tests on six undoped semimetals at 300 K, it had the wrong sign in four, and missed the measured coefficients by 9 to 177 μV/K. In our tests on 18 doped crystals with gaps under 1 eV in r²SCAN, it missed 76 measured coefficients by 24 μV/K in the median, and nine in ten by under 100. The valence and conduction bands come so close near the Fermi level that the interpolation may not follow them, which our checks wouldn't show. That can put the mean conductivities about 10% off, the first set's mean coefficients about 10% or 10 μV/K, whichever is more, and the other values perhaps further."}, "notes": ["The undoped values hang on the gap, and the coefficient above all on the assumption that electrons and holes have the same relaxation time.", "Each mass is that of one parabolic band with as many holes and the same conductivity or Seebeck coefficient. Those are of the holes alone, and count the undoped crystal's own among them.", "The values without an axis are for grains of all orientations side by side.", "While one sign of carrier conducts, the coefficient depends on how the relaxation time changes with energy, and not on its length. The second set of values has scattering in proportion to the density of states, which in doped crystals missed measurements by more, nearly always falling short, and sometimes had the wrong sign.", "Doping only moves the Fermi level in the static crystal's bands, which is crude at 10²¹ per cm³. Phonon drag and polarons are left out, and whether the crystal can be so doped or so heated isn't calculated.", "The remaining notes are on the crystal's structure and ground state.", "With spin–orbit coupling a gap in r²SCAN+rVV10 is usually too narrow, so it needn't be nearer the real one than the gap without."], "caution": "Some of these results are doubtful; see the notes after them.", "structure": {"cell": {"a": 6.28, "c": 12.601}, "sites": [["Zn", "4a", 0, 0, 0], ["Sn", "4b", 0, 0, 0.5], ["Sb", "8d", 0.2233, 0.25, 0.125]], "relaxed_in": "r²SCAN+rVV10", "starting_structure": "a calculated one from the Materials Project"}, "values": {"net_doping_per_cm3": [1e+18, 1e+19, 1e+20, 1e+21], "seebeck_coefficient_microvolt_per_K": {"300 K": [171, 183, 63, null], "600 K": [-83, 162, 121, null], "900 K": [-99, -8, 159, null]}, "seebeck_coefficient_with_scattering_by_density_of_states_microvolt_per_K": {"300 K": [-171, -69, 26, null], "600 K": [-70, -129, 21, null], "900 K": [-53, -72, -39, null]}, "seebeck_coefficient_by_axis_microvolt_per_K": {"a": {"300 K": [168, 183, 63, null], "600 K": [-89, 160, 121, null], "900 K": [-105, -14, 158, null]}, "c": {"300 K": [175, 183, 63, null], "600 K": [-71, 168, 121, null], "900 K": [-85, 5, 160, null]}}, "conductivity_over_relaxation_time_1e18_per_ohm_m_s": {"300 K": [0.15, 1.0, 8.6, null], "600 K": [0.89, 1.2, 8.3, null], "900 K": [2.8, 2.7, 8.1, null]}, "conductivity_over_relaxation_time_by_axis_1e18_per_ohm_m_s": {"a": {"300 K": [0.16, 1.0, 8.6, null], "600 K": [0.92, 1.2, 8.4, null], "900 K": [2.9, 2.8, 8.2, null]}, "c": {"300 K": [0.15, 0.99, 8.4, null], "600 K": [0.84, 1.1, 8.1, null], "900 K": [2.7, 2.6, 8.0, null]}}, "undoped_seebeck_coefficient_microvolt_per_K": {"300 K": -116, "600 K": -122, "900 K": -108}, "undoped_seebeck_coefficient_with_scattering_by_density_of_states_microvolt_per_K": {"300 K": -79, "600 K": -60, "900 K": -51}, "undoped_seebeck_coefficient_by_axis_microvolt_per_K": {"a": {"300 K": -118, "600 K": -127, "900 K": -114}, "c": {"300 K": -110, "600 K": -111, "900 K": -95}}, "undoped_conductivity_over_relaxation_time_1e18_per_ohm_m_s": {"300 K": 0.18, "600 K": 0.93, "900 K": 2.9}, "undoped_conductivity_over_relaxation_time_by_axis_1e18_per_ohm_m_s": {"a": {"300 K": 0.19, "600 K": 0.96, "900 K": 2.9}, "c": {"300 K": 0.17, "600 K": 0.88, "900 K": 2.7}}, "undoped_carriers_of_each_sign_per_cm3": {"300 K": 1.9e+17, "600 K": 3e+18, "900 K": 1.2e+19}, "fermi_level_below_the_valence_band_top_eV": {"300 K": [-0.05, 0.02, 0.17, null], "600 K": [-0.09, -0.02, 0.15, null], "900 K": [-0.08, -0.05, 0.12, null]}, "conductivity_mass_in_electron_masses": {"300 K": [0.28, 0.28, 0.33, null], "600 K": [0.3, 0.31, 0.34, null], "900 K": [0.33, 0.33, 0.36, null]}, "seebeck_mass_in_electron_masses": {"300 K": [0.39, 0.39, 0.46, null], "600 K": [0.43, 0.43, 0.49, null], "900 K": [0.49, 0.49, 0.54, null]}, "highest_power_factor_over_relaxation_time_1e10_W_per_m_K2_s": {"300 K": 3.7, "600 K": 14, "900 K": 30}, "doping_at_that_power_factor_per_cm3": {"300 K": 3e+19, "600 K": 8e+20, "900 K": 9e+20}, "seebeck_coefficient_at_that_power_factor_microvolt_per_K": {"300 K": 124, "600 K": 52, "900 K": 76}, "with_a_coefficient_of_at_least_100_microvolt_per_K": {"highest_power_factor_over_relaxation_time_1e10_W_per_m_K2_s": {"600 K": 13, "900 K": 28}, "doping_at_that_power_factor_per_cm3": {"600 K": 2e+20, "900 K": 4e+20}, "seebeck_coefficient_at_that_power_factor_microvolt_per_K": {"600 K": 101, "900 K": 101}}, "gap_of_these_bands_eV": 0.05}, "ground_state": {"method": "r²SCAN+rVV10", "program": "dft", "energy_above_hull_meV_per_atom": 0, "magnetic_order": "none"}, "notes_on_the_results": {"notes": ["The undoped crystal's own electrons and holes change the coefficient by 10 μV/K or more up to 10¹⁸ per cm³ at 300 K, up to 10¹⁹ at 600 K and up to 10²⁰ at 900 K, and the second set's often at heavier doping and lower temperature too. Those values, of which some even have their sign reversed, hang on the gap, and on giving electrons and holes the same relaxation time. r²SCAN usually makes a gap too narrow.", "The bands have a gap of 0.05 eV, against a gap of 0.26 eV without spin–orbit coupling. A narrow gap or an overlap can change much with the method, and these results with it.", "Within 0.3 eV of their top, the valence bands have maxima at Γ (one valley, shared by 2 bands).", "The sums count the calculated bands' states within 1.2 eV of the band edges, with BoltzTraP2's limit on the Fermi function's argument (fd._FD_XMAX) set to 60. For the second set, our script finds the mean squared velocity at each energy in bins of 0.005 meV, on up to eight randomly shifted k-meshes.", "BoltzTraP2 interpolated the bands from 221 k-points that symmetry leaves distinct, and misses further points near the edges by about 3 meV. As a check, the sums were repeated with those further points in the interpolation, and on a coarser mesh of the interpolated bands, each time with other random shifts. That changes the given tables of Seebeck coefficients and conductivities by 8% or less, with a coefficient's size taken as at least 86 μV/K and at most 500.", "A null Seebeck coefficient at one doping is where the Fermi level would lie over 0.5 eV beyond the gap, which wasn't calculated.", "The highest power factor is sought among the dopings of 10¹⁷ to 10²¹ per cm³ that give the coefficient the carriers' own sign, and leave the Fermi level within 0.5 eV of the gap. At 600 and 900 K it is still rising at one of those limits. At 600 and 900 K its coefficient is under 100 μV/K in size, so the carriers' own conduction of heat would leave a poor thermoelectric.", "The remaining notes are on the crystal's structure and ground state.", "In r²SCAN+rVV10, a gap as narrow as this crystal's is often half the real one, or less."]}, "run_times": {"this_property": ["r²SCAN single point, 2 runs (8 atoms): 13 s (36 k-points) and 24 s (147 k-points) on 4 vCPUs (Intel Xeon).", "r²SCAN single point with band energies, 4 runs (8 atoms, 5×5×5 k-mesh): from 11 s (bands at 14 k-points) to 26 s (bands at 61 k-points) on 4 vCPUs (AMD EPYC), summing to 60 s.", "r²SCAN+SOC single point with band energies, 4 runs (8 atoms, 75 k-points): from 30 s (bands at 20 k-points) to 84 s (bands at 89 k-points) on 16 vCPUs (AMD EPYC), summing to 3.6 min.", "BoltzTraP2, band interpolation and Boltzmann transport, 3 runs (8 atoms, 14 bands): from 21 s (257 irreducible k-points) to 33 s (221 irreducible k-points) on 4 vCPUs (AMD EPYC), summing to 78 s.", "BoltzTraP2, band interpolation and search for valleys (8 atoms, 14 bands, 221 irreducible k-points): 8 s on 4 vCPUs (AMD EPYC).", "Together these used 69 vCPU-minutes."]}}